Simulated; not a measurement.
{"formula": "RhIr2Al8", "space_group": "Immm", "property": "orbital make-up of the electronic states", "method": {"name": "r²SCAN, with Löwdin's projections of the states", "program": "our DFT code", "known_error": "In our tests on 61 crystals, our DFT code and VASP agreed within 0.05 eV on a centre and 1 point on a share nine times in ten, but another choice of orbitals often changes a share by 10 to 60% of itself, and typically moves a centre by 0.1 eV, or by 0.3 for an early metal's d and 0.7 for a metal's p."}, "notes": ["Our DFT code projects the states on free atoms' orbitals, made orthogonal by Löwdin's method, and our own script averages over energy, so counts and shares are approximate.", "A shell's centre is the mean energy of the middle 80% of its filled states, over all its element's atoms, and its marks are the means around their 10% and 90% points. Its count includes its share of the bonds, so a formally empty shell has one too.", "Energies are from the Fermi level, and states are counted down to −12 eV, or −17 for Al 3p. A shell may have gaps between its marks, so its centre is a mean and needn't be a level. Weight in a distant band can pull a mark far out, and the centre too.", "Densities of states are of both spins, and are converged to about 5%, except beside narrow peaks and in dips. Those at the Fermi level are averaged over about 0.1 eV, so beside a steep edge they take in its tail.", "The rest of the states lies in shells that aren't named, such as most elements' outer s, or in no orbital, as between the atoms. Most metals' empty p shells aren't projected on, so their neighbours' counts and shares take in part of that weight.", "These states are calculated without spin–orbit coupling, which would split Ir 5d."], "structure": {"cell": {"a": 3.968, "b": 7.195, "c": 11.472}, "sites": [["Rh", "2a", 0, 0, 0], ["Ir", "4i", 0, 0, 0.3095], ["Al", "4h", 0, 0.1909, 0.5], ["Al", "4j", 0.5, 0, 0.1479], ["Al", "8l", 0, 0.2752, 0.1611]], "relaxed_in": "r²SCAN", "starting_structure": "a calculated one from the Alexandria database"}, "values": {"filled_shells": {"Rh 4d": {"electrons_per_atom": 8.5, "centre_eV": -3.3, "lower_mark_eV": -5.3, "upper_mark_eV": -1.3}, "Ir 5d": {"electrons_per_atom": 8.2, "centre_eV": -3.74, "lower_mark_eV": -6.0, "upper_mark_eV": -1.7}, "Al 3p": {"electrons_per_atom": 2.1, "centre_eV": -4.7, "lower_mark_eV": -8.9, "upper_mark_eV": -1.0}}, "states_at_the_fermi_level_per_eV_per_atom": 0.22, "mean_states_per_eV_per_atom_in_ranges_from_the_fermi_level": {"−1.5 to 0 eV": 0.33, "−0.3 to 0 eV": 0.31, "0 to 0.3 eV": 0.16, "0 to 1.5 eV": 0.28}, "shares_at_the_fermi_level_percent": {"Al 3p": 53, "Ir 5d": 17, "Rh 4d": 10, "the rest": 19}, "states_at_the_fermi_level_per_eV_per_atom_of_its_element": {"Rh 4d": 0.23, "Ir 5d": 0.21, "Al 3p": 0.16}}, "ground_state": {"method": "r²SCAN", "program": "our DFT code", "energy_above_hull_meV_per_atom": 88, "magnetic_order": "none"}, "notes_on_the_results": {"notes": ["Within 1.5 eV of the Fermi level the density of states, per eV and atom and averaged over about 0.1 eV, is highest (0.51) at the upper end of that range. Within 1.5 eV of the Fermi level it is lowest (0.15) at +0.25 eV."]}, "run_times": {"this_property": ["Our DFT code, r²SCAN single point with density of states (11 atoms, 10×10×10 k-mesh, 19×19×19 k-mesh for the density of states): 44 s on 16 vCPUs (AMD EPYC)."]}}